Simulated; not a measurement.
{"formula": "Sc5TiAl3", "space_group": "P6_3/mcm", "property": "electric field gradients and quadrupole couplings", "method": {"name": "r²SCAN", "program": "dft", "known_error": "In our tests on 74 crystals, none a known magnet or with a U, 83 quadrupole couplings lay typically 10% from the measured ones, but small ones can be far off, and in four salts with nearly degenerate d orbitals Fe's Mössbauer splittings were mostly 1.6 to 3 times too large."}, "notes": ["The gradients are for atoms at rest. Vzz is the tensor's principal value of largest size. A coupling is the size of eQVzz/h, for the isotope's tabulated quadrupole moment Q (Stone, IAEA, INDC(NDS)-0833, 2021). A site's number counts its element's sites in the structure's order.", "The remaining notes are on the crystal's structure and ground state.", "r²SCAN can give a metal moments that are too large, or that the real one lacks, and can choose the wrong order."], "caution": "Some of these results are doubtful; see the notes after them.", "structure": {"cell": {"a": 8.398, "c": 6.074}, "sites": [["Sc", "4d", "1/3", "2/3", 0], ["Sc", "6g", 0.3174, 0, 0.25], ["Ti", "2b", 0, 0, 0], ["Al", "6g", 0.6576, 0, 0.25]], "relaxed_in": "r²SCAN", "starting_structure": "a calculated one from the Alexandria database"}, "values": {"sites": {"Sc1": {"Vzz_1e21_V_per_m2": -1.38, "asymmetry": 0.03, "isotope": "45Sc", "quadrupole_coupling_size_MHz": 7.36, "highest_NQR_line_MHz": 1.58}, "Sc2": {"Vzz_1e21_V_per_m2": 0.73, "asymmetry": 0.14, "isotope": "45Sc", "quadrupole_coupling_size_MHz": 3.9, "highest_NQR_line_MHz": 0.833}, "Ti": {"Vzz_1e21_V_per_m2": -2.36, "asymmetry": 0.05, "isotope": "49Ti", "quadrupole_coupling_size_MHz": 14.1, "highest_NQR_line_MHz": 3.02}, "Al": {"Vzz_1e21_V_per_m2": -0.9, "asymmetry": 0.68, "Vzz_axis": "at right angles to c", "isotope": "27Al", "quadrupole_coupling_size_MHz": 3.2, "highest_NQR_line_MHz": 0.892}}}, "ground_state": {"method": "r²SCAN", "program": "dft", "energy_above_hull_meV_per_atom": 18, "magnetic_order": "antiferromagnetic"}, "notes_on_the_results": {"notes": ["By Löwdin's projections, Al's p orbital along the axis of Vzz holds 1.00 electrons, and the two across it 0.95 each on average. These counts move charge from anions to cations, so they compare only between sites with like neighbours, and to about 0.03 electron. In our tests an imbalance of under 0.2 electron followed the gradient poorly.", "At Sc1, Sc2 and Ti, a coarser mesh of k-points may change the gradient by up to a quarter, or by 0.04 × 10²¹ V/m² where it is small.", "The gradients are those of the magnetic state, whose order, uneven filling of the orbitals or slight distortion can give a site a gradient or an asymmetry that the structure's symmetry forbids. Where it makes a site's atoms differ, the largest is given. Vzz runs from +0.70 to +0.73 at Sc2. An NQR line leaves out the hyperfine field of that order, which would split it."]}, "run_times": {"this_property": ["r²SCAN single point with electric field gradients, 2 runs (36 atoms, spin-polarised): 50 s (105 k-points) and 81 s (140 k-points) on 16 vCPUs (AMD EPYC).", "r²SCAN single point (36 atoms, 144 k-points, spin-polarised): 1.8 min on 16 vCPUs (AMD EPYC).", "Together these used 63 vCPU-minutes."]}}